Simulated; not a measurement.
{"formula": "KLiVCl6", "space_group": "C2", "property": "effective masses", "method": {"name": "r²SCAN+U+rVV10 without spin–orbit coupling or phonons, as the bare bands' conductivity masses, averaged over each edge's carriers at 300 K", "program": "The DFT code and BoltzTraP2 26.3.1"}, "notes": ["A carrier's mass is the harmonic mean over directions.", "The distance to the next band is the least at one k-point, among the states within 0.1 eV of the edge.", "A density-of-states mass is that of one band with both spins which would hold as many carriers.", "The moments are held in their order, which a real crystal may have lost at 300 K. Another order, even of nearly the same energy, can halve or double a heavy mass.", "Values are capped at 50 mₑ. A heavier mass is only rough, and the interpolation's noise can make it far too light.", "These masses can depend strongly on the U, and with the same U two codes differed by a quarter in one of our tests. Real carriers in such a crystal may hop as small polarons, which are left out.", "Coordinates of k are in the reciprocal axes of the conventional cell.", "The remaining notes are on the crystal's structure and ground state.", "In our tests on five chlorides and bromides, the gap in r²SCAN with a U was up to 1.5 eV too narrow.", "r²SCAN+U+rVV10 can choose the wrong magnetic order, or give one to a crystal that really has none.", "A U can give moments to a compound with one d electron that really has none, as it does the metal SrVO₃, and VO₂, whose ions really pair.", "With a U, an order of the d orbitals can distort a crystal far more than it really does."], "caution": "Some of these results are doubtful; see the notes after them.", "structure": {"cell": {"a": 6.356, "b": 10.866, "c": 6.682, "beta": 90.37}, "sites": [["K", "2a", 0, 0, 0], ["Li", "2b", 0, 0.6739, 0.5], ["V", "2b", 0, 0.3341, 0.5], ["Cl", "4c", 0.1333, 0.4909, 0.6977], ["Cl", "4c", 0.168, 0.1908, 0.6994], ["Cl", "4c", 0.2057, 0.8204, 0.7066]], "relaxed_in": "r²SCAN+U+rVV10 (U = 1 eV on V)", "starting_structure": "a calculated one from the Alexandria database"}, "values": {"electron_mass_mₑ": 9.1, "electron_masses_by_direction_mₑ": {"at 2° from the normal to the bc plane": 4.6, "along b": 11, "at 2° from c": 50}, "electron_density_of_states_mass_mₑ": 7.5, "effective_density_of_conduction_states_at_300_K_per_cm3": 5.1e+20, "conduction_bottom_at": "zone-boundary point k = (0.5, 0.5, −0.5)", "distance_to_the_next_conduction_band_of_its_spin_eV": 0.03, "distance_to_the_conduction_bottom_of_the_other_spin_eV": 0.84, "hole_mass_mₑ": 5.6, "hole_masses_by_direction_mₑ": {"at 7° from the normal to the bc plane": 2.7, "at 7° from c": 6.6, "along b": "over 50"}, "hole_density_of_states_mass_mₑ": 5.5, "effective_density_of_valence_states_at_300_K_per_cm3": 3.3e+20, "valence_top_at": "near k = (0.49, 0, 0.42)", "distance_to_the_next_valence_band_of_its_spin_eV": 0.46, "distance_to_the_valence_top_of_the_other_spin_eV": 0.54}, "ground_state": {"method": "r²SCAN+U+rVV10", "program": "dft", "energy_above_hull_meV_per_atom": 38, "magnetic_order": "ferromagnetic", "kind_of_order_is_decided_in_this_method": false}, "notes_on_the_results": {"notes": ["The valence band comes within 0.02 eV of its top at the zone-boundary point k = (0.5, 0.5, −0.5) too.", "Holes, whose edge lies at a point near k = (0.49, 0, 0.42): 2.66 mₑ at 7° from the normal to the bc plane, 6.58 at 7° from c and 80 along b, with a harmonic mean of 5.55. Their band comes within 0.02 eV of that edge at the zone-boundary point k = (0.5, 0.5, −0.5), where the gap counts as direct. Their density-of-states mass, that of one band with both spins which would hold as many carriers as all their valleys do, is 5.53 mₑ. At the edge's own wavevector, the next band of its spin lies 0.60 eV lower. Among the states within 0.1 eV of the edge, that vertical distance falls to about 0.46 eV. The other spin's edge lies about 0.54 eV lower.", "The gap of these bands, 1.03 eV, is well under HSE06's, 2.39, but HSE06 can overstate the gaps of such compounds, so either may be the nearer.", "The remaining notes are on the crystal's structure and ground state.", "The crystal's relaxation began in space group P312 with 9 atoms in the primitive cell, and didn't keep that symmetry.", "The magnetic order is undecided, since the lowest states are too close to rank with confidence.", "The gap depends on the order: in r²SCAN+U+rVV10 and on the same k-points, another state, with opposed spins and no net moment, has a gap that is 0.14 eV wider."], "on_the_method": {"known_error": "We have no test on magnets or on bands as narrow as its electrons' and holes', whose masses depend strongly on the functional and the U, and whose real carriers often hop as small polarons."}}, "run_times": {"this_property": ["r²SCAN+U+rVV10 single point with band energies, 5 runs (9 atoms, 192 k-points, spin-polarised): from 11 s (bands at 72 k-points) to 61 s (bands at 286 k-points) on 16 vCPUs, summing to 2.6 min.", "BoltzTraP2, band interpolation and Boltzmann transport (9 atoms, 3 bands, 326 irreducible k-points): 4 s on 4 vCPUs (AMD EPYC).", "Together these used 42 vCPU-minutes."]}}